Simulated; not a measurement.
{"material": "amorphous SiO₂/largely crystalline HfO₂ with an oxide layer of Pr, at 3.6×10¹⁴ cations/cm²", "family": "thinner and thicker dipole layers between amorphous silica and largely crystalline hafnia", "design": {"dopant": "Pr", "codopant": null, "share": 50, "cations": 4}, "added_cations_1e14_per_cm2": {"Pr": 3.63}, "method": "Learned potentials made this structure. NEP89 quenched the two films, and PET-MAD relaxed them, and then, with every mass set to 25 u, melted the middle of the stack at 5000 K, held it at 3200 K for 4.5 ps, cooled it to 1400 K in 9 ps and then to 100 K, and relaxed it. r²SCAN in our DFT code at 500 eV (PAW, Γ point, dipole correction) then relaxed it for up to 12 steps, towards 0.12 eV/Å. Atoms tagged 0 stayed where the potentials put them, and those tagged 2 moved as one body. The undoped stacks' and crystalline oxides' values were calculated beforehand in our DFT code, with the same PAW files. A threshold shift is the vacuum step of a blank, which is the same stack with a layer of HfO₂, less this stack's. The learned potential is poor for open 4f shells, so it melted La in place of Pr, and only the DFT relaxation tells the two apart. There Pr is trivalent, with its 4f electrons held in the core, so their levels are left out of the gap. The blank's layer has as many cations as this one. What HSE06 adds to the blank is taken from a blank with eight. No cell was tested for whether bonds still join the silica to the hafnia.", "check_against_measurements": "At this dose the method failed its check. With La, Al and Y, mean shifts from the blank were 0.165 V off, where predicting no shift gives 0.166, though the three came out in the measured order. From the stack with no layer, which wasn't the check's zero, they were 0.05 V off. The measured values were interpolated or scaled from other doses, and the other elements and quantities are unchecked at this one. No measured shift was compared for Pr.", "limits": "There is no silicon channel, gate metal or fixed charge, and the layer was put at the interface by hand. The potentials have no explicit long-range electrostatics. PET-MAD's energies favour large dipoles more than r²SCAN's do, so it probably exaggerates differences between layers. The slab's free faces can set its gap. The melt's height is fixed by an assumed volume for each oxide, which the added thickness mostly repeats.", "note": "This is one small glass. Its step scatters from glass to glass by 0.6 to 1.2 V, depending on the layer, so only the mean of many is a prediction. A state's shares are as our DFT code divides it among the atoms, and another division would give other shares.", "caution": "Some of these results are doubtful; see the notes after them.", "zero_of_the_shifts": "The blank only adds HfO₂ to HfO₂, which should shift nothing, yet its vacuum step lies 0.21 ± 0.05 V from that of the stack with no layer, for an unknown cause. So the zero of these shifts is unsure by about that much, and those from the blank were mostly more negative than the measured ones.", "threshold_shift_of_all_cells_V": {"mean": -0.309, "standard_error": 0.072, "cells": 127, "mean_from_the_stack_with_no_layer": -0.095}, "r2SCAN": {"vacuum_step_hafnia_less_silica_eV": -2.176, "slab_gap_eV": 3.913, "highest_filled_state_shares": {"O": 0.95, "Si": 0.03, "Hf": 0.0, "Pr": 0.02}, "lowest_empty_state_shares": {"O": 0.4, "Si": 0.0, "Hf": 0.6, "Pr": 0.0}, "threshold_shift_V": 0.301, "largest_force_left_eV_per_angstrom": 1.773, "dopants": {"Pr": {"effective_coordination_number": 4.64, "oxygen_bond_angstrom": 2.382, "share_of_its_oxygens_on_Si": 0.76, "share_of_its_oxygens_on_Hf": 0.35}}, "Si_O_Si_bridges": 41, "oxygens_on_one_Si": 14, "O_O_bonds": 0}, "structure_from_the_learned_potentials": {"cell_angstrom": [10.5, 10.5, 28.0], "elements": "O Si Si Si O O O Si O O O Si Si O Si O Si Si Si O Si O O Si O O O Si Si O O O O O Si O O Si O O Si O O O O Si O O Si O O O O Si O Si O O O Si Si O O Si O O O O O O O O Hf O O Hf O O O O Hf O O Hf Hf O Hf O O O Hf O Hf O O O O O Hf O Hf O O O Hf O O Hf O O Hf Hf O O Hf O O O O Hf Hf O O O O Hf O Hf O O Hf O O O Hf O O O Hf O Hf O O Hf O Pr O O O Pr O O Pr Pr", "tags": "1110001111100100011011100101100111000101100000110010101100000111001000012121221112122112221111122121211122121111212222112211112222121122222211211111111111", "positions_angstrom": [[2.077, 5.088, 11.369], [3.347, 4.115, 11.433], [6.567, 7.13, 9.264], [1.159, 3.825, 6.043], [6.919, 7.622, 6.058], [6.469, 1.469, 6.28], [10.29, 4.063, 9.922], [9.46, 3.361, 11.123], [6.96, 8.848, 13.027], [7.861, 10.102, 10.932], [8.743, 7.437, 11.516], [8.874, 3.632, 6.368], [10.361, 4.846, 8.544], [2.011, 3.08, 16.897], [3.841, 4.795, 5.847], [1.033, 4.197, 7.63], [7.846, 0.888, 6.957], [8.369, 0.845, 10.051], [3.346, 9.465, 10.266], [4.77, 3.497, 5.448], [7.867, 6.014, 11.489], [9.984, 0.799, 10.11], [1.541, 8.402, 13.031], [8.081, 8.376, 6.942], [1.217, 0.791, 8.28], [6.84, 5.928, 12.692], [1.856, 8.238, 7.46], [0.441, 9.392, 13.651], [0.633, 10.429, 9.464], [8.982, 2.022, 6.662], [10.392, 9.069, 8.912], [3.192, 2.6, 11.988], [5.874, 7.789, 10.522], [3.566, 3.488, 14.802], [2.26, 1.358, 7.177], [3.602, 4.779, 7.446], [3.718, 9.927, 8.67], [8.207, 8.961, 12.073], [2.317, 4.683, 5.254], [8.222, 2.38, 10.665], [0.105, 1.915, 13.579], [7.567, 8.204, 8.502], [1.594, 2.268, 6.028], [10.159, 4.002, 5.417], [4.715, 6.122, 5.525], [6.066, 3.047, 6.331], [4.313, 4.87, 12.61], [4.206, 10.08, 11.502], [0.318, 7.854, 7.936], [0.245, 6.421, 8.709], [1.787, 10.045, 10.501], [8.157, 9.908, 6.401], [0.002, 2.633, 12.11], [4.162, 3.597, 8.388], [8.855, 4.695, 11.892], [4.831, 4.114, 13.976], [7.372, 3.883, 5.806], [3.384, 2.216, 7.989], [7.768, 0.681, 8.543], [3.17, 9.232, 7.294], [5.41, 7.195, 6.535], [4.064, 3.997, 9.947], [7.442, 5.862, 9.914], [2.073, 3.678, 15.363], [5.585, 6.609, 8.05], [2.811, 0.039, 6.4], [3.121, 7.88, 10.493], [9.612, 7.793, 6.815], [8.996, 4.578, 7.691], [4.389, 8.449, 6.603], [5.712, 3.369, 7.903], [9.586, 9.43, 12.767], [4.072, 0.124, 22.317], [4.588, 3.686, 17.463], [5.544, 0.125, 20.932], [3.059, 0.085, 18.529], [2.78, 8.881, 22.689], [8.065, 7.123, 20.738], [6.898, 1.871, 19.086], [1.64, 0.235, 17.104], [0.363, 9.147, 17.113], [8.068, 3.624, 20.739], [6.759, 5.341, 18.986], [4.072, 3.624, 22.32], [6.656, 5.377, 21.224], [6.556, 7.297, 17.043], [0.304, 1.858, 17.52], [5.539, 7.125, 20.93], [10.473, 1.874, 22.74], [10.473, 8.875, 22.742], [5.426, 9.156, 16.663], [9.238, 8.654, 18.256], [5.62, 1.92, 17.551], [4.816, 8.976, 14.881], [9.603, 0.307, 17.079], [2.819, 0.125, 20.731], [5.22, 8.873, 22.745], [9.226, 5.651, 18.395], [9.324, 3.624, 22.32], [1.62, 1.93, 19.096], [1.406, 5.379, 21.218], [4.169, 1.791, 19.004], [8.981, 5.761, 15.43], [3.982, 8.782, 18.115], [1.409, 1.876, 21.217], [0.288, 7.128, 20.927], [6.831, 0.183, 17.054], [6.659, 1.874, 21.225], [9.191, 2.117, 14.277], [6.876, 8.97, 19.15], [5.712, 5.369, 17.053], [8.343, 3.723, 18.555], [5.544, 3.625, 20.933], [7.071, 3.552, 16.961], [1.408, 8.877, 21.216], [0.293, 0.126, 20.926], [10.471, 5.376, 22.743], [5.218, 5.376, 22.746], [1.605, 8.986, 19.056], [2.978, 3.523, 18.657], [9.322, 7.125, 22.32], [8.07, 0.118, 20.739], [1.865, 5.261, 19.066], [4.01, 6.151, 17.595], [9.884, 3.601, 17.059], [8.184, 0.096, 18.564], [2.817, 3.627, 20.736], [9.327, 0.122, 22.319], [8.03, 5.377, 22.693], [8.033, 1.877, 22.694], [7.863, 7.222, 18.63], [2.777, 5.381, 22.689], [5.758, 2.821, 13.722], [4.344, 0.488, 16.861], [6.658, 8.875, 21.223], [2.812, 7.134, 20.734], [0.292, 3.627, 20.927], [2.78, 1.878, 22.688], [4.069, 7.126, 22.318], [5.221, 1.874, 22.746], [2.628, 7.148, 18.557], [1.442, 5.123, 15.408], [8.03, 8.874, 22.696], [10.41, 5.561, 16.649], [5.582, 5.144, 15.014], [5.098, 7.691, 12.673], [0.151, 8.988, 15.183], [1.079, 7.203, 17.225], [1.237, 2.643, 14.486], [3.86, 0.993, 13.248], [0.927, 0.472, 13.498], [9.362, 1.943, 18.931], [7.911, 4.06, 14.335], [1.142, 7.088, 11.261]]}, "structure_after_r2SCAN": {"cell_angstrom": [10.5, 10.5, 28.0], "elements": "O Si Si Si O O O Si O O O Si Si O Si O Si Si Si O Si O O Si O O O Si Si O O O O O Si O O Si O O Si O O O O Si O O Si O O O O Si O Si O O O Si Si O O Si O O O O O O O O Hf O O Hf O O O O Hf O O Hf Hf O Hf O O O Hf O Hf O O O O O Hf O Hf O O O Hf O O Hf O O Hf Hf O O Hf O O O O Hf Hf O O O O Hf O Hf O O Hf O O O Hf O O O Hf O Hf O O Hf O Pr O O O Pr O O Pr Pr", "tags": "1110001111100100011011100101100111000101100000110010101100000111001000012121221112122112221111122121211122121111212222112211112222121122222211211111111111", "positions_angstrom": [[1.94, 5.138, 11.423], [3.215, 4.14, 11.398], [6.536, 7.16, 9.237], [1.159, 3.825, 6.043], [6.919, 7.622, 6.058], [6.469, 1.469, 6.28], [10.236, 4.072, 9.9], [9.36, 3.457, 11.085], [7.114, 8.89, 13.02], [7.81, 10.149, 10.886], [8.72, 7.443, 11.376], [8.874, 3.632, 6.368], [10.361, 4.846, 8.544], [1.253, 4.484, 16.497], [3.841, 4.795, 5.847], [1.033, 4.197, 7.63], [7.846, 0.888, 6.957], [8.351, 0.892, 10.032], [3.285, 9.444, 10.234], [4.77, 3.497, 5.448], [7.793, 6.065, 11.392], [9.967, 0.829, 10.12], [1.641, 9.05, 13.149], [8.081, 8.376, 6.942], [1.217, 0.791, 8.28], [6.762, 6.046, 12.602], [1.856, 8.238, 7.46], [0.238, 9.735, 13.504], [0.6, 10.448, 9.456], [8.982, 2.022, 6.662], [10.392, 9.069, 8.912], [3.067, 2.695, 12.091], [5.85, 7.843, 10.483], [2.842, 4.405, 14.411], [2.26, 1.358, 7.177], [3.602, 4.779, 7.446], [3.718, 9.927, 8.67], [8.224, 8.965, 11.923], [2.317, 4.683, 5.254], [8.183, 2.414, 10.647], [-0.292, 2.272, 13.526], [7.567, 8.204, 8.502], [1.594, 2.268, 6.028], [10.159, 4.002, 5.417], [4.715, 6.122, 5.525], [6.066, 3.047, 6.331], [4.298, 5.031, 12.343], [4.17, 9.998, 11.462], [0.318, 7.854, 7.936], [0.245, 6.421, 8.709], [1.77, 10.139, 10.516], [8.157, 9.908, 6.401], [-0.001, 2.886, 12.074], [4.162, 3.597, 8.388], [8.722, 4.763, 11.839], [4.361, 4.7, 13.946], [7.372, 3.883, 5.806], [3.384, 2.216, 7.989], [7.768, 0.681, 8.543], [3.17, 9.232, 7.294], [5.41, 7.195, 6.535], [3.929, 3.982, 9.923], [7.353, 5.856, 9.851], [1.346, 4.505, 14.849], [5.585, 6.609, 8.05], [2.811, 0.039, 6.4], [2.948, 7.88, 10.505], [9.612, 7.793, 6.815], [8.996, 4.578, 7.691], [4.389, 8.449, 6.603], [5.712, 3.369, 7.903], [9.736, 9.36, 12.352], [3.545, 1.072, 21.772], [4.058, 4.649, 16.942], [5.017, 1.074, 20.387], [2.575, 1.017, 17.961], [2.252, 9.83, 22.144], [7.537, 8.072, 20.192], [6.364, 2.835, 18.465], [1.138, 1.102, 16.533], [-0.155, 10.001, 16.724], [7.54, 4.573, 20.194], [6.272, 6.293, 18.51], [3.545, 4.573, 21.774], [6.129, 6.326, 20.678], [6.134, 8.193, 16.554], [-0.182, 2.78, 16.914], [5.012, 8.074, 20.384], [9.946, 2.822, 22.195], [9.945, 9.824, 22.197], [5.045, 10.016, 16.332], [8.758, 9.597, 17.874], [5.104, 2.854, 16.771], [4.545, 9.633, 14.517], [9.126, 1.184, 16.579], [2.291, 1.074, 20.186], [4.693, 9.822, 22.2], [8.77, 6.502, 17.91], [8.797, 4.573, 21.775], [1.13, 2.864, 18.502], [0.878, 6.327, 20.673], [3.666, 2.697, 18.315], [8.38, 6.666, 15.105], [3.515, 9.719, 17.704], [0.882, 2.825, 20.671], [-0.239, 8.076, 20.382], [6.37, 1.1, 16.509], [6.132, 2.823, 20.68], [8.697, 2.495, 13.902], [6.35, 9.896, 18.572], [5.217, 6.315, 16.599], [7.816, 4.611, 18.052], [5.017, 4.574, 20.387], [6.547, 4.564, 16.503], [0.881, 9.826, 20.67], [-0.234, 1.075, 20.381], [9.943, 6.324, 22.197], [4.69, 6.324, 22.2], [1.086, 9.914, 18.521], [2.472, 4.467, 18.131], [8.795, 8.074, 21.774], [7.543, 1.067, 20.194], [1.398, 6.219, 18.616], [3.547, 7.136, 17.138], [9.178, 4.41, 16.377], [7.674, 1.071, 18.037], [2.289, 4.576, 20.19], [8.8, 1.071, 21.773], [7.503, 6.326, 22.148], [7.506, 2.826, 22.149], [7.433, 8.113, 18.116], [2.249, 6.329, 22.144], [5.321, 3.503, 14.47], [3.84, 1.305, 16.224], [6.13, 9.824, 20.677], [2.285, 8.083, 20.188], [-0.236, 4.576, 20.382], [2.253, 2.826, 22.143], [3.542, 8.075, 21.772], [4.693, 2.823, 22.2], [2.123, 8.063, 18.057], [0.542, 5.782, 14.464], [7.503, 9.823, 22.15], [9.882, 6.396, 16.109], [4.919, 6.098, 14.629], [5.152, 7.9, 12.65], [-0.507, 9.415, 14.861], [0.597, 8.027, 16.752], [0.586, 3.016, 14.713], [3.288, 0.682, 13.136], [0.537, 0.856, 13.467], [8.896, 2.871, 18.377], [7.562, 4.574, 14.267], [1.066, 7.161, 11.538]]}, "notes_on_the_results": {"known_limit": "Where our DFT code holds a lanthanide's 4f shell in the core, it uses pslibrary's PAW files with an added f projector. That projector was set by agreement with VASP, so a repeat in VASP isn't wholly independent. "}, "run_times": ["melt and quench of 2 cells with the learned potential PET-MAD, 64 runs (154 atoms): 2,975 to 7,373 s each on 4 vCPUs (AMD EPYC, Intel Xeon).", "r²SCAN relaxation in our DFT code, 128 runs (154 atoms): 126 to 710 s each on 16 vCPUs (AMD EPYC, Intel Xeon).", "HSE06 single point in our DFT code, 4 runs (154 atoms): 412 to 942 s each on 16 vCPUs (AMD EPYC, Intel Xeon)."]}